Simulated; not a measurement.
{"formula": "YAg5S4", "space_group": "Immm", "property": "relaxed structure and formation energy", "method": {"name": "r²SCAN", "program": "dft", "known_error": "On compounds other than oxides and halides in our tests, it missed measured formation enthalpies by 0.06 eV per atom and volumes by 1.6% on average. Its competing phases and elements may have used any of our builds. Put on one zero, their energies agreed within 0.13 meV per atom in nine of ten, but about one magnetic run in fifty ended in another state."}, "notes": ["A learned potential took the relaxation's first steps, and DFT finished it. No distortion of lower symmetry was looked for, except any that an order of spins or orbitals brings, so the crystal may be unstable against one.", "The hull is built from a list of measured and predicted phases of these elements, in the same method. Most of those were relaxed by a learned potential and then loosely by DFT, which in a few left the potential's cell as it was.", "In our tests the cohesive energies of 22 transition metals missed by 0.4 eV per atom on average, and a compound carries its elements' errors in proportion.", "A label such as Ag1 counts that element's sites, in the structure's order.", "The formation energy is relative to fcc Ag, hcp Y (ferromagnetic in r²SCAN, unlike the real metal; the moments lower that metal by about 40 meV per Y atom) and orthorhombic S₈.", "Our list of phases has no other structure of this formula, so none was compared.", "r²SCAN puts Cu's and Ag's filled d levels too high, so such a compound's gap is typically 0.6 to 1.1 eV too narrow, and can close."], "caution": "Some of these results are doubtful; see the notes after them.", "values": {"formation_energy_eV_per_atom": -0.639, "energy_above_hull_meV_per_atom": 63, "cohesive_energy_eV_per_atom": 3.67, "band_gap_eV": 0.57, "gap_is_direct": false, "least_direct_gap_eV": 0.66, "density_g_per_cm3": 5.97, "volume_Å3_per_atom": 21.04, "magnetic_order": "none", "dimensions_of_bonding": 3, "is_polar": false, "nearest_neighbours_Å": {"Ag–S": 2.53, "Y–S": 2.76}, "neighbours": {"Ag1": "4 S at 2.68 Å [AgS₄ square, angles 83 to 97°]", "Ag2": "4 S (1 at 2.53, 1 at 2.54 and 2 at 2.79 Å) and 2 Ag at 2.86 Å [AgS₄, with angles of 92, 94, 115 and 136°]", "Y": "6 S (2 at 2.76 and 4 at 2.77 Å) [YS₆ octahedron, angles 87 to 93°]", "S1": "4 Ag (2 at 2.54 and 2 at 2.68 Å) and 2 Y at 2.77 Å", "S2": "6 Ag (2 at 2.53 and 4 at 2.79 Å) and 1 Y at 2.76 Å"}, "shortest_distances_of_other_pairs_Å": {"Ag–Y": 3.68}, "lowest_mixture_of_other_formulas": [{"formula": "Ag2S", "space_group": "Cmcm", "share_of_atoms": 0.6, "formation_energy_eV_per_atom": -0.125, "structure_is_from": "the Materials Project"}, {"formula": "YAgS2", "space_group": "Pnma", "share_of_atoms": 0.4, "formation_energy_eV_per_atom": -1.566, "structure_is_by_analogy": true}], "energy_above_that_mixture_meV_per_atom": 63}, "structure": {"cell": {"a": 4.021, "b": 7.359, "c": 14.221}, "sites": [["Ag", "2a", 0, 0, 0], ["Ag", "8l", 0, 0.2612, 0.3214], ["Y", "2d", 0.5, 0, 0.5], ["S", "4h", 0, 0.2583, 0.5], ["S", "4j", 0.5, 0, 0.3062]], "relaxed_in": "r²SCAN", "before_relaxation": {"source": "a calculated one from the Alexandria database", "space_group": "Immm", "cell": {"a": 4.07, "b": 7.361, "c": 14.3}, "sites": [["Ag", "2a", 0, 0, 0], ["Ag", "8l", 0, 0.2534, 0.3217], ["Y", "2d", 0.5, 0, 0.5], ["S", "4h", 0, 0.2587, 0.5], ["S", "4j", 0.5, 0, 0.3051]]}}, "notes_on_the_results": {"notes": ["With a gap as narrow as this crystal's, r²SCAN can put the wrong valley lowest, as it does in Ge.", "In a separate calculation of its elastic constants at 0 K, a strain lowered the structure's energy, so it came out mechanically unstable. These values are for it undistorted.", "Through its 4 S, Ag1 shares edges with 2 Ag and 2 Y, and corners with 8 Ag (Ag–S–Ag 90°) and 4 Y. Through its 4 S, Ag2 shares edges with 3 Ag and 2 Y, and corners with 12 Ag (Ag–S–Ag 88 to 179°) and 1 Y. Through its 6 S, Y shares edges with 10 Ag and 2 Y, and corners with 8 Ag.", "No moments survive from a start with parallel spins.", "The band gap is indirect, from the zone-boundary point k = (0, 0, 1) to Γ. The least direct gap lies at Γ. Here k is in the reciprocal axes of the conventional cell."]}, "run_times": {"relaxation_and_ground_state": ["The learned potential PET-MAD, first guess at the structure, which DFT may not use (10 atoms): 13 s on 4 vCPUs (AMD EPYC).", "r²SCAN single point, 2 runs (10 atoms): 11 s (48 k-points, spin-polarised) and 13 s (192 k-points) on 4 vCPUs (AMD EPYC).", "r²SCAN relaxation (10 atoms, 80 k-points, 6 steps): 19 s on 4 vCPUs (AMD EPYC).", "r²SCAN single point with band energies (10 atoms, 135 k-points, bands at 100 k-points): 8 s on 16 vCPUs (AMD EPYC).", "r²SCAN single point with band energies (10 atoms, 135 k-points, bands at 8 k-points): 11 s on 4 vCPUs (AMD EPYC).", "Together these used 6.6 vCPU-minutes."]}}